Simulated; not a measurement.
{"formula": "NaCuUSe4", "space_group": "P2_1/m", "property": "orbital make-up of the electronic states", "method": {"name": "r²SCAN, with Löwdin's projections of the states", "program": "our DFT code", "known_error": "In our tests on 61 crystals, our DFT code and VASP agreed within 0.05 eV on a centre and 1 point on a share nine times in ten, but another choice of orbitals often changes a share by 10 to 60% of itself, and typically moves a centre by 0.1 eV, or by 0.3 for an early metal's d and 0.7 for a metal's p."}, "notes": ["Our DFT code projects the states on free atoms' orbitals, made orthogonal by Löwdin's method, and our own script averages over energy, so counts and shares are approximate.", "A shell's centre is the mean energy of the middle 80% of its filled states, over all its element's atoms, and its marks are the means around their 10% and 90% points. Its count includes its share of the bonds, so a formally empty shell has one too.", "Energies are from the Fermi level, and states are counted down to −12 eV, or −17 for U 6d and Se 4p. A shell may have gaps between its marks, so its centre is a mean and needn't be a level. Weight in a distant band can pull a mark far out, and the centre too.", "In reality the 5f states of U are much changed by spin–orbit coupling and by correlation, which are left out, so their figures are only a rough guide.", "Densities of states are of both spins, and are converged to about 5%, except beside narrow peaks and in dips. Those at the Fermi level are averaged over about 0.1 eV, so beside a steep edge they take in its tail.", "The rest of the states lies in shells that aren't named, such as most elements' outer s, or in no orbital, as between the atoms. Most metals' empty p shells aren't projected on, so their neighbours' counts and shares take in part of that weight.", "The d shell of U is wide enough to take in part of the neighbours' states, so its weight in the filled states and at the Fermi level can be too high.", "These states are calculated without spin–orbit coupling, which would split Se 4p.", "The remaining notes are on the crystal's structure and ground state.", "A partly filled 5f shell has several states in r²SCAN, and a calculation can end in one that is up to 0.1 eV per atom above the lowest, with another gap and another ranking of the magnetic orders.", "The ground state's moments on uranium are the spins alone, without the orbital moments that spin–orbit coupling brings. The real moments on uranium, and their order, may be quite different, or they may vanish.", "r²SCAN puts the filled 5f levels of uranium too high and the empty ones too low, which can close a gap.", "r²SCAN can give a metal moments that are too large, or that the real one lacks, and can choose the wrong order."], "caution": "The crystal's structure or ground state is in some doubt; see the notes after the results.", "structure": {"cell": {"a": 7.125, "b": 5.64, "c": 8.92, "beta": 110.23}, "sites": [["Na", "2e", 0.2033, 0.25, 0.4493], ["Cu", "2e", 0.7435, 0.25, 0.8088], ["U", "2e", 0.2216, 0.25, 0.9356], ["Se", "2e", 0.9309, 0.25, 0.6391], ["Se", "2e", 0.9298, 0.25, 0.0882], ["Se", "4f", 0.4689, 0.5115, 0.7785]], "relaxed_in": "r²SCAN", "starting_structure": "a calculated one from the Alexandria database"}, "values": {"filled_shells": {"Cu 3d": {"electrons_per_atom": 9.6, "centre_eV": -2.44, "lower_mark_eV": -3.7, "upper_mark_eV": -0.9}, "U 6d": {"electrons_per_atom": 2.5, "centre_eV": null, "lower_mark_eV": null, "upper_mark_eV": -1.2}, "U 5f": {"electrons_per_atom": 2.9, "centre_eV": -0.88, "lower_mark_eV": -2.5, "upper_mark_eV": -0.2}, "Se 4p": {"electrons_per_atom": 4.5, "centre_eV": -2.7, "lower_mark_eV": -4.8, "upper_mark_eV": -0.8}}, "states_at_the_fermi_level_per_eV_per_atom": 0.14, "mean_states_per_eV_per_atom_in_ranges_from_the_fermi_level": {"−1.5 to 0 eV": 0.93, "−0.3 to 0 eV": 0.36, "0 to 0.3 eV": 0.17, "0 to 1.5 eV": 0.58}, "shares_at_the_fermi_level_percent": {"U 5f": 47, "Se 4p": 36, "Cu 3d": 9, "U 6d": 3, "the rest": 5}, "states_at_the_fermi_level_per_eV_per_atom_of_its_element": {"Cu 3d": 0.093, "U 6d": 0.031, "U 5f": 0.46, "Se 4p": 0.089}}, "ground_state": {"method": "r²SCAN", "program": "our DFT code", "energy_above_hull_meV_per_atom": 57, "magnetic_order": "antiferromagnetic"}, "notes_on_the_results": {"notes": ["Part of U 6d lies far down, among the s bands, which pull its lower mark down to −12.8 eV, and can pull its centre too, which comes out at −4.36 eV, so neither is given as a value.", "Within 1.5 eV of the Fermi level the density of states, per eV and atom and averaged over about 0.1 eV, is highest (1.40) at the upper end of that range. Within 1.5 eV of the Fermi level it is lowest (0.14) at the Fermi level.", "The remaining notes are on the crystal's structure and ground state.", "In its magnetic order, a distortion strains the crystal by up to 0.8% and shifts atoms by up to 0.03 Å, which is averaged out in the structure that is given.", "Spin–orbit coupling takes the ground state's density of states at the Fermi level from 0.14 to 0.19 per eV per atom."]}, "run_times": {"this_property": ["Our DFT code, r²SCAN single point with density of states (28 atoms, 120 k-points, 480-point k-mesh for the density of states, spin-polarised): 20 min on 16 vCPUs (Intel Xeon)."]}}